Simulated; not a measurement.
{"formula": "Ni15O28", "space_group": "P-1", "property": "magnetic ground state among collinear orders", "method": {"name": "r²SCAN+U (U = 2.4 eV on Ni)", "program": "dft", "known_error": "On oxides and halides with a U in our tests, it told rightly whether a magnet has a net moment or is an antiferromagnet in 158 of 184, missed measured ordered moments by 0.3 μB on average, and gave an order to 10 of 11 that really have none."}, "notes": ["The moments are spins alone, and a site's is that within a sphere whose radius is about 0.4 of its atom's shortest bond.", "A label such as Ni2 counts that element's sites, in the structure's order.", "In our tests on oxides of divalent Mn or Ni, the gap in r²SCAN with a U was mostly too narrow, by up to 1.8 eV.", "With a U, an order of the d orbitals can distort a crystal far more than it really does."], "caution": "Some of these results are doubtful; see the notes after them.", "structure": {"cell": {"a": 8.083, "b": 9.728, "c": 12.803, "alpha": 95.6, "beta": 92.65, "gamma": 115.28}, "sites": [["Ni", "1a", 0, 0, 0], ["Ni", "1b", 0, 0, 0.5], ["Ni", "1c", 0, 0.5, 0], ["Ni", "1e", 0.5, 0.5, 0], ["Ni", "1f", 0.5, 0, 0.5], ["Ni", "1h", 0.5, 0.5, 0.5], ["Ni", "2i", 0.0712, 0.6451, 0.7153], ["Ni", "2i", 0.0721, 0.6445, 0.2172], ["Ni", "2i", 0.1405, 0.2827, 0.926], ["Ni", "2i", 0.1421, 0.2851, 0.429], ["Ni", "2i", 0.216, 0.9308, 0.6434], ["Ni", "2i", 0.2181, 0.9298, 0.1409], ["Ni", "2i", 0.2839, 0.5694, 0.3577], ["Ni", "2i", 0.2851, 0.5704, 0.8573], ["Ni", "2i", 0.3577, 0.2175, 0.5731], ["Ni", "2i", 0.359, 0.2154, 0.0682], ["Ni", "2i", 0.427, 0.8573, 0.7887], ["Ni", "2i", 0.4288, 0.8543, 0.2836], ["O", "2i", 0.0169, 0.0767, 0.8714], ["O", "2i", 0.0184, 0.0806, 0.3718], ["O", "2i", 0.0467, 0.5593, 0.8453], ["O", "2i", 0.0504, 0.562, 0.3432], ["O", "2i", 0.0918, 0.7169, 0.0864], ["O", "2i", 0.0941, 0.7231, 0.5877], ["O", "2i", 0.1209, 0.2058, 0.0548], ["O", "2i", 0.1251, 0.2076, 0.5573], ["O", "2i", 0.1612, 0.3625, 0.7971], ["O", "2i", 0.1653, 0.3661, 0.3011], ["O", "2i", 0.1908, 0.85, 0.7699], ["O", "2i", 0.1965, 0.8498, 0.2709], ["O", "2i", 0.2353, 0.0076, 0.013], ["O", "2i", 0.2374, 0.4868, 0.9833], ["O", "2i", 0.2593, 0.0126, 0.516], ["O", "2i", 0.2651, 0.4915, 0.4855], ["O", "2i", 0.3046, 0.6483, 0.2286], ["O", "2i", 0.3051, 0.6514, 0.7313], ["O", "2i", 0.3355, 0.1367, 0.7009], ["O", "2i", 0.3359, 0.1331, 0.1947], ["O", "2i", 0.3728, 0.2941, 0.9406], ["O", "2i", 0.3773, 0.2943, 0.4443], ["O", "2i", 0.4045, 0.7674, 0.9252], ["O", "2i", 0.4086, 0.7788, 0.4144], ["O", "2i", 0.4505, 0.9342, 0.1577], ["O", "2i", 0.4545, 0.9475, 0.6475], ["O", "2i", 0.4805, 0.4232, 0.6287], ["O", "2i", 0.4828, 0.4193, 0.1277]], "relaxed_in": "r²SCAN+U (U = 2.4 eV on Ni)", "starting_structure": "a guess, made by putting other elements into another crystal's structure, and relaxing or resizing it with learned potentials"}, "values": {"magnetic_order": "ferrimagnetic", "kind_of_order_is_decided_in_this_method": false, "net_moment_μB_per_formula_unit": 1.0, "magnetisation_T": 0.026, "site_moments_μB": {"Ni2": 0.95, "Ni4": -0.96, "Ni5": -1.63, "Ni3": 1.64, "Ni7": 0.06, "Ni17": 0.93, "Ni9": 0.05, "Ni13": -0.04, "Ni12": 0.05, "O14": -0.04, "O15": 0.03, "O28": 0.05, "O2": -0.05, "O18": -0.05, "O11": -0.04, "O23": 0.12, "O8": -0.03, "O25": -0.04}, "list_of_orders": [{"order": "parallel spins", "energy_meV_per_magnetic_atom": 0}, {"order": "spins opposed in none of the Ni–Ni pairs at 2.78 Å, half at 4.02 Å, all at 4.83 Å and none at 4.87 Å", "energy_meV_per_magnetic_atom": 0.3}, {"order": "spins opposed in all of the Ni–Ni pairs at 2.78 Å, half at 4.02 Å, none at 4.83 Å and all at 4.87 Å", "energy_meV_per_magnetic_atom": 3.1}, {"order": "spins opposed in all of the Ni–Ni pairs at 2.78 Å, none at 4.02 Å, all at 4.83 Å and all at 4.87 Å", "energy_meV_per_magnetic_atom": 3.3}, {"order": "spins opposed in none of the Ni–Ni pairs at 2.78 Å, all at 4.02 Å, none at 4.83 Å and all at 4.87 Å", "energy_meV_per_magnetic_atom": 15.3}]}, "ground_state": {"method": "r²SCAN+U", "program": "dft", "energy_above_hull_meV_per_atom": 139}, "notes_on_the_results": {"notes": ["As its structure relaxed, its spins took another pattern, or gathered on other atoms, than in any order that was first compared. In most such crystals with a gap, another of our runs found a state with parallel spins that lay nearly as low, or lower. So its lead over parallel spins may not measure their coupling, and the kind of order isn't decided.", "By their coarse meshes of k-points, the list's energies can be several meV off.", "The crystal's relaxation began in space group P-1 with 43 atoms in the primitive cell, and didn't keep that symmetry.", "Spins are opposed in all of the Ni2–Ni5 pairs at 4.04 Å and in all of the Ni3–Ni4 pairs at 4.04 Å. The pairs that O bridges at over 140° are Ni–O–Ni at 4.05 Å (167 to 168°), all opposed.", "This is the lowest state found from 19 collinear starts. The list's distances and energies, per magnetic atom, are from rougher runs with fewer k-points, on the structure relaxed from parallel spins. The order that ends lowest has all at 4.02 Å, all at 4.83 Å and none at 4.87 Å opposed. With the two compared states relaxed and with the full k-points, this state lies 59 meV per magnetic atom below parallel spins. The list leaves out further states, from +10.7 up. In the list, the states at +0.3, +3.1 and +15.3 are metals. The atoms that count as magnetic here are 1/5 of the Ni.", "This order ends lower than any in the list, after a relaxation that strains the crystal by up to 1.1% and shifts atoms by up to 0.13 Å.", "The electrons with a U may settle in several states, and this is the lowest that a search found in this cell. The orbitals with a U have less symmetry than the starting structure, and the atoms were free to follow."]}}